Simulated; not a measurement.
{"formula": "Rb3CuHg2F9", "space_group": "C2/m", "property": "orbital make-up of the electronic states", "method": {"name": "r²SCAN+U (U = 3 eV on Cu), with Löwdin's projections of the states", "program": "our DFT code", "known_error": "In our tests on eleven compounds of Cr to Ni, VASP's U, which acts on other orbitals than our DFT code's, gave the d states 1 to 9 points more of the valence edge, in one made the lowest empty state another band's, and moved the d states' centre up by up to 0.4 eV and the anion's p down by up to 0.6 in the five where those were compared, while another choice of orbitals often changes a share by 10 to 60% of itself."}, "notes": ["Our DFT code projects the states on free atoms' orbitals, made orthogonal by Löwdin's method, and our own script averages over energy, so counts and shares are approximate.", "A shell's centre is the mean energy of the middle 80% of its filled states, over all its element's atoms, and its marks are the means around their 10% and 90% points. Its count includes its share of the bonds, so a formally empty shell has one too.", "What a shell has below the lowest energy that is counted, as in the 2s bands of N, O and F, is left out, so its count can be short.", "Energies are from the valence-band top, and states are counted down to −12 eV, or −17 for Rb 4p and Hg 5d. A shell may have gaps between its marks, so its centre is a mean and needn't be a level. Weight in a distant band can pull a mark far out, and the centre too.", "The U lowers the filled states of the shell that it acts on and raises the empty ones, so these figures depend on its size.", "The shares of the highest filled and the lowest empty state are means over any states that are degenerate with them. Those within 0.3 eV can differ, since a flatter band nearby can outweigh that state.", "These states are calculated without spin–orbit coupling, which would split Hg 5d and Rb 4p.", "The remaining notes are on the crystal's structure and ground state.", "In our tests on five chlorides and bromides, the gap in r²SCAN with a U was up to 1.5 eV too narrow. We have tested no fluoride, whose gap may be several eV too narrow.", "r²SCAN+U can choose the wrong magnetic order, or give one to a crystal that really has none.", "With a U, an order of the d orbitals can distort a crystal far more than it really does."], "caution": "Some of these results are doubtful; see the notes after them.", "values": {"filled_shells": {"Rb 4p": {"electrons_per_atom": 6.0, "centre_eV": -8.89, "lower_mark_eV": -9.0, "upper_mark_eV": -8.8}, "Cu 3d": {"electrons_per_atom": 9.1, "centre_eV": -3.23, "lower_mark_eV": -5.4, "upper_mark_eV": -1.3}, "Hg 5d": {"electrons_per_atom": 9.9, "centre_eV": -4.7, "lower_mark_eV": -6.2, "upper_mark_eV": -1.9}, "F 2p": {"electrons_per_atom": 5.8, "centre_eV": -3.06, "lower_mark_eV": -5.5, "upper_mark_eV": -1.8}}, "shares_within_0.3_eV_of_the_valence_band_top_percent": {"F 2p": 52, "Cu 3d": 27, "Hg 5d": 19, "the rest": 2}, "shares_within_0.3_eV_of_the_conduction_band_bottom_percent": {"F 2p": 9, "Cu 3d": 1, "the rest": 89}, "shares_of_the_highest_filled_state_percent": {"F 2p": 53, "Cu 3d": 26, "Hg 5d": 19, "the rest": 2}, "shares_of_the_lowest_empty_state_percent": {"F 2p": 6, "the rest": 93}}, "structure": {"cell": {"a": 10.865, "b": 6.121, "c": 7.599, "beta": 90.76}, "sites": [["Rb", "2a", 0, 0, 0], ["Rb", "4i", 0.3301, 0, 0.6753], ["Cu", "2c", 0, 0, 0.5], ["Hg", "4i", 0.3391, 0, 0.1857], ["F", "2b", 0, 0.5, 0], ["F", "4e", 0.25, 0.25, 0], ["F", "4i", 0.1825, 0, 0.3655], ["F", "8j", 0.0579, 0.2231, 0.6608]], "relaxed_in": "r²SCAN+U (U = 3 eV on Cu)", "starting_structure": "a calculated one from the Alexandria database"}, "ground_state": {"method": "r²SCAN+U", "program": "our DFT code", "energy_above_hull_meV_per_atom": 7, "magnetic_order": "antiferromagnetic"}, "notes_on_the_results": {"notes": ["The highest energy at which Rb 4p holds most of the states is −8.72 eV, and the next band begins 1.95 eV above that.", "The rest of the states lies in shells that aren't named, such as most elements' outer s, or in no orbital, as between the atoms. At the conduction-band bottom it is so large that the named shells are a poor description. Most metals' empty p shells aren't projected on, so their neighbours' counts and shares take in part of that weight.", "The remaining notes are on the crystal's structure and ground state.", "The crystal's relaxation began in space group P-3m1 with 15 atoms in the primitive cell, and didn't keep that symmetry.", "The electrons with a U may settle in several states, and this is the lowest that a search found in this cell."]}, "run_times": {"this_property": ["Our DFT code, r²SCAN+U single point with density of states (30 atoms, 45 k-points, 490-point k-mesh for the density of states, spin-polarised): 4.7 min on 16 vCPUs (Intel Xeon)."]}}